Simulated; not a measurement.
{"subject": "A step of wet etching: the Si–Si bond of SiF₃–SiH₂CH₃, attacked in water by water, with 3 further water molecules", "context": "The cluster is a free molecule that stands for one site of carbon-doped silicon, with no lattice to hold it. The etchant is met in rinses and every aqueous bath. Clusters and etchants are crossed systematically, so this needn't be a workable etch, and one step's rate isn't a film's etch rate.", "cluster_smiles": "C[SiH2:2][Si:1](F)(F)F", "etchant_smiles": "[OH2:3]", "numbered_atoms": "1 is the centre, 2 leaves it, and 3 or an atom like it attacks. Protons on N, O, S and halogens are free to move, so the names are of the starting forms.", "total_charge": 0, "method": {"search": "A learned potential (OrbMol-v2), with a correction for the solvent that we fitted to DFT, searched at random for the complexes, intermediates and saddles, with protons passing directly or by way of the other molecules. It kept only paths on which the named etchant breaks the named bond, though a water may bind the centre too, and which leave the cluster's other bonds whole. So an attack by another of the molecules, on another bond or on a capping group may be faster. Most of that search ran on a quicker network that we taught to copy the potential, which then refined the lowest. All structures are closed shells, so no path by way of radicals, or of the solid's own electrons and holes, was searched.", "structures_and_vibrations": "B3LYP-D4 in PySCF, in a C-PCM continuum of water with SMD's radii (but at least 2 Å for metals), then converged the lowest candidates, followed each saddle downhill to both its ends by relaxations in short steps, and gave the vibrations, by differences of its forces. Its basis is def2-SVP on H to F, and def2-TZVP on heavier atoms without the main groups' f functions, with diffuse functions on N, chalcogens and halogens. Every structure, vibration and energy here is from DFT or beyond. ", "energies": "Final energies are single points by PySCF, in the def2-TZVPD basis with density fitting, in SMD's continuum of water at 25 °C, with SMD18's radii for Br and I and at least 2 Å for each metal. Elements past Kr have def2's scalar-relativistic core potentials, and there is no other relativity, no spin–orbit coupling and no counterpoise correction. The second continuum is C-PCM, with 1.2 times the van der Waals radii (1.32 Å for H, and at least 2.4 Å for metals) and no surface tensions. The values in a vacuum are on the same structures. There most ions with two or more negative charges don't bind their last electrons, which only the basis holds in. CCSD(T) is a composite estimate of its basis limit in a vacuum, with ωB97M-V's solvation energy added: Hartree–Fock in quadruple zeta, MP2's correlation extrapolated from triple and quadruple zeta (both by PySCF), and Psi4's DLPNO-CCSD(T) less its local MP2 in triple zeta, with its normal cut-offs, but for a tight one on pairs and looser ones on triples. The bases are jun-cc-pV(n+d)Z for H, B to F and Al to Cl, cc-pwCVnZ for the d block, and aug-cc-pwCVnZ less its highest diffuse shell for the heavier p block, with core potentials from Cu on. The d block's outer cores and the heavier p block's d shells are correlated, and other cores are frozen. On 14 small reactions of ours, the local approximation was 0.014 eV (0.6% of their mean size) from canonical CCSD(T) on average, and at most 0.04 eV (3%), and bound every complex a little too weakly.", "charges_and_bond_orders": "Charges, Wiberg's bond orders (both in intrinsic atomic orbitals) and frontier levels are ωB97M-V's in SMD. Atoms are numbered by their lines in that point's own structure, and angles are in degrees.", "free_energies": "A free energy adds to each method's energy the zero-point and thermal terms of a rigid rotor and harmonic oscillator, with Grimme's free-rotor entropy for soft modes, at 1 mol/L. Each state is the lowest arrangement that was found for it, with no symmetry number or entropy of conformers, so values are for one bond. Changes of conformer and of hydrogen bonds, the moves of protons away from an intermediate's centre or within the reactants' and products' complexes, and a metal's uptake of water are all taken to be fast.", "barriers_and_rates": "The barrier is the largest rise in free energy along the path, from the separate reactants, their complex, or any intermediate that is reached before that rise's top. B3LYP-D4, with estimated thermal terms, judges which minima off the path are so reached. But where such a minimum seemed deep enough to raise the barrier, and its way in lay within about 30 kJ/mol of that top, ωB97M-V at 25 °C settles it for all methods. Every method's barrier is along the path that is lowest by ωB97M-V, which needn't be its own lowest. Rates are Eyring's, with no tunnelling or recrossing. The continuum is that of pure water at 25 °C at every temperature, which is a rough stand-in for a hot or concentrated bath, and its own entropy is counted in the energy. Bringing molecules together costs a gas's entropy here, so a barrier from the separate reactants probably grows too fast with temperature, by roughly 15 kJ/mol in 100 K, and these rates give no reliable activation energy."}, "known_errors": "These calculations missed their check against measurements, in every method. On 31 measured rates of molecules in water, ωB97M-V's barriers are 13 kJ/mol (17%) off on average, which is over a hundredfold in rate. It orders 49 of 53 clearly different pairs of molecules' rates rightly, but its differences are about as far off as the measured ones are large. Against 19 etch rates of Si, Ge and their compounds, each taken as one site's barrier, it's 27 kJ/mol (30%) off, and orders only 16 of 21 clear pairs rightly, so it doesn't predict selectivities. Its 22 activation energies are 30 kJ/mol (51%) too low on average. No molecule tested an oxidation, fluoride's attack on Si, or any bond of Si or Ge but Si–O, and nothing tested HfO₂, ZrO₂, a low-k film or any III–V compound but AlN. For Si–Si and Si–H bonds, ωB97M-V's barriers are 4 kJ/mol (5%) off on average against five etch rates of silicon, in baths with no oxidant. In our own tests, three new searches in place of the one, with an earlier and less thorough way of following them up, moved 102 barriers by 4 kJ/mol (6%) on average, 13 of them by over 10, and by at most 26. Converging and vibrating the structures again in a triple-zeta basis on every atom moved 21 smaller cases' barriers by 1.2 kJ/mol (1.4%) on average, and by at most 4. The forces leave out the grid's response. Adding it, on a finer grid, moved 34 structures' free energies by 0.3 kJ/mol on average (0.4% of a typical barrier), and by at most 3.", "separate_reactants": {"about": "The zero of every level is the cluster alone at 1 mol/L, and the etchant together with its waters at 13.8 mol/L, which is pure water's 55.3 shared among such clusters, each in the continuum.", "cluster": {"centre": "Si3", "centre's_charge": 1.68, "centre's_neighbours": [{"atoms": "Si3–Si2", "group": "SiH₂(C), which leaves", "length_ang": 2.337, "bond_order": 0.92, "charge": 0.59}, {"atoms": "Si3–F4", "group": "F", "length_ang": 1.607, "bond_order": 0.65, "charge": -0.58, "hydrogen_bonds_accepted": 0, "angle_from_the_leaving_atom": 114}, {"atoms": "Si3–F5", "group": "F", "length_ang": 1.607, "bond_order": 0.64, "charge": -0.58, "hydrogen_bonds_accepted": 0, "angle_from_the_leaving_atom": 114}, {"atoms": "Si3–F6", "group": "F", "length_ang": 1.607, "bond_order": 0.64, "charge": -0.58, "hydrogen_bonds_accepted": 0, "angle_from_the_leaving_atom": 114}], "highest_filled_eV": -10.921, "lowest_empty_eV": 0.886}, "etchant_with_its_waters": {"molecules": "4 H₂O", "highest_filled_eV": -11.552}}, "mechanism": "associative: the centre takes a new group, and the bond breaks afterwards", "lowest_path_found": [{"point": "the reactants' complex", "molecules": "Si₂CH₅F₃ + 4 H₂O", "free_energy_at_25_C_kJ_per_mol": {"ωB97M-V": 20.1, "PBE0-D3(BJ)": 23.8, "r²SCAN-D4": 19.0, "LC-ωPBE-D3(BJ)": 23.2, "CCSD(T)": 24.8, "ωB97M-V in C-PCM": 22.9}, "energy_without_thermal_terms_by_ωB97M-V_kJ_per_mol": -24.7, "centre": "Si3", "centre's_charge": 1.64, "centre's_neighbours": [{"atoms": "Si3–Si2", "group": "SiH₂(C), which leaves", "length_ang": 2.332, "bond_order": 0.92, "charge": 0.59}, {"atoms": "Si3–F4", "group": "F", "length_ang": 1.609, "bond_order": 0.64, "charge": -0.58, "hydrogen_bonds_accepted": 0, "angle_from_the_leaving_atom": 118}, {"atoms": "Si3–F5", "group": "F", "length_ang": 1.624, "bond_order": 0.61, "charge": -0.59, "hydrogen_bonds_accepted": 0, "angle_from_the_leaving_atom": 109}, {"atoms": "Si3–F6", "group": "F", "length_ang": 1.608, "bond_order": 0.64, "charge": -0.58, "hydrogen_bonds_accepted": 0, "angle_from_the_leaving_atom": 118}]}, {"point": "saddle 1", "what": "Between the two ends of its descents, Si3–O7 forms.", "unstable_mode_per_cm": "123i", "that_mode_mostly_changes": ["Si3–O7"], "free_energy_at_25_C_kJ_per_mol": {"ωB97M-V": 21.3, "PBE0-D3(BJ)": 26.8, "r²SCAN-D4": 22.5, "LC-ωPBE-D3(BJ)": 22.3, "CCSD(T)": 29.5, "ωB97M-V in C-PCM": 25.6}, "energy_without_thermal_terms_by_ωB97M-V_kJ_per_mol": -20.8, "centre": "Si3", "centre's_charge": 1.62, "centre's_neighbours": [{"atoms": "Si3–Si2", "group": "SiH₂(C), which leaves", "length_ang": 2.335, "bond_order": 0.91, "charge": 0.57}, {"atoms": "Si3–F4", "group": "F", "length_ang": 1.621, "bond_order": 0.62, "charge": -0.59, "hydrogen_bonds_accepted": 0, "angle_from_the_leaving_atom": 120}, {"atoms": "Si3–F5", "group": "F", "length_ang": 1.653, "bond_order": 0.57, "charge": -0.61, "hydrogen_bonds_accepted": 0, "angle_from_the_leaving_atom": 102}, {"atoms": "Si3–F6", "group": "F", "length_ang": 1.62, "bond_order": 0.62, "charge": -0.58, "hydrogen_bonds_accepted": 0, "angle_from_the_leaving_atom": 124}, {"atoms": "Si3–O7", "group": "OH₂", "length_ang": 2.244, "bond_order": 0.23, "charge": -0.75, "hydrogen_bonds_accepted": 0, "angle_from_the_leaving_atom": 81}], "other_imaginary_modes_counted_as_real_per_cm": ["18i"]}, {"point": "intermediate 1", "what": "an adduct", "molecules": "Si₂CH₇OF₃ + 3 H₂O", "free_energy_at_25_C_kJ_per_mol": {"ωB97M-V": 19.4, "PBE0-D3(BJ)": 19.7, "r²SCAN-D4": 12.2, "LC-ωPBE-D3(BJ)": 16.6, "CCSD(T)": 28.7, "ωB97M-V in C-PCM": 28.2}, "energy_without_thermal_terms_by_ωB97M-V_kJ_per_mol": -26.2, "centre": "Si3", "centre's_charge": 1.64, "centre's_neighbours": [{"atoms": "Si3–Si2", "group": "SiH₂(C), which leaves", "length_ang": 2.343, "bond_order": 0.89, "charge": 0.53}, {"atoms": "Si3–F4", "group": "F", "length_ang": 1.728, "bond_order": 0.47, "charge": -0.63, "hydrogen_bonds_accepted": 1, "angle_from_the_leaving_atom": 94}, {"atoms": "Si3–F5", "group": "F", "length_ang": 1.643, "bond_order": 0.6, "charge": -0.6, "hydrogen_bonds_accepted": 0, "angle_from_the_leaving_atom": 123}, {"atoms": "Si3–F6", "group": "F", "length_ang": 1.707, "bond_order": 0.5, "charge": -0.65, "hydrogen_bonds_accepted": 0, "angle_from_the_leaving_atom": 92}, {"atoms": "Si3–O10", "group": "OH₂", "length_ang": 1.739, "bond_order": 0.56, "charge": -0.72, "hydrogen_bonds_accepted": 0, "angle_from_the_leaving_atom": 123}]}, {"point": "saddle 2", "what": "Between the two ends of its descents, Si3–O9 forms.", "unstable_mode_per_cm": "52i", "that_mode_mostly_changes": ["Si3–O9"], "free_energy_at_25_C_kJ_per_mol": {"ωB97M-V": 43.7, "PBE0-D3(BJ)": 52.8, "r²SCAN-D4": 44.3, "LC-ωPBE-D3(BJ)": 47.8, "CCSD(T)": 55.0, "ωB97M-V in C-PCM": 47.8}, "energy_without_thermal_terms_by_ωB97M-V_kJ_per_mol": -7.0, "centre": "Si3", "centre's_charge": 1.61, "centre's_neighbours": [{"atoms": "Si3–Si2", "group": "SiH₂(C), which leaves", "length_ang": 2.343, "bond_order": 0.9, "charge": 0.56}, {"atoms": "Si3–F4", "group": "F", "length_ang": 1.642, "bond_order": 0.59, "charge": -0.6, "hydrogen_bonds_accepted": 0, "angle_from_the_leaving_atom": 151}, {"atoms": "Si3–F5", "group": "F", "length_ang": 1.645, "bond_order": 0.57, "charge": -0.61, "hydrogen_bonds_accepted": 0, "angle_from_the_leaving_atom": 107}, {"atoms": "Si3–F6", "group": "F", "length_ang": 1.684, "bond_order": 0.53, "charge": -0.63, "hydrogen_bonds_accepted": 0, "angle_from_the_leaving_atom": 93}, {"atoms": "Si3–O8", "group": "OH₂", "length_ang": 2.008, "bond_order": 0.35, "charge": -0.71, "hydrogen_bonds_accepted": 0, "angle_from_the_leaving_atom": 91}, {"atoms": "Si3–O9", "group": "OH₂", "length_ang": 2.65, "bond_order": 0.11, "charge": -0.77, "hydrogen_bonds_accepted": 0, "angle_from_the_leaving_atom": 76}]}, {"point": "intermediate 2", "what": "an adduct", "molecules": "Si₂CH₉O₂F₃ + 2 H₂O", "free_energy_at_25_C_kJ_per_mol": {"ωB97M-V": 37.7, "PBE0-D3(BJ)": 47.4, "r²SCAN-D4": 37.2, "LC-ωPBE-D3(BJ)": 39.3, "CCSD(T)": 51.0, "ωB97M-V in C-PCM": 44.3}, "energy_without_thermal_terms_by_ωB97M-V_kJ_per_mol": -17.3, "centre": "Si3", "centre's_charge": 1.62, "centre's_neighbours": [{"atoms": "Si3–Si2", "group": "SiH₂(C), which leaves", "length_ang": 2.358, "bond_order": 0.86, "charge": 0.51}, {"atoms": "Si3–F4", "group": "F", "length_ang": 1.698, "bond_order": 0.5, "charge": -0.64, "hydrogen_bonds_accepted": 0, "angle_from_the_leaving_atom": 96}, {"atoms": "Si3–F5", "group": "F", "length_ang": 1.681, "bond_order": 0.53, "charge": -0.64, "hydrogen_bonds_accepted": 0, "angle_from_the_leaving_atom": 99}, {"atoms": "Si3–F6", "group": "F", "length_ang": 1.691, "bond_order": 0.51, "charge": -0.64, "hydrogen_bonds_accepted": 0, "angle_from_the_leaving_atom": 96}, {"atoms": "Si3–O9", "group": "OH₂", "length_ang": 2.016, "bond_order": 0.32, "charge": -0.7, "hydrogen_bonds_accepted": 0, "angle_from_the_leaving_atom": 88}, {"atoms": "Si3–O10", "group": "OH₂", "length_ang": 1.923, "bond_order": 0.4, "charge": -0.69, "hydrogen_bonds_accepted": 0, "angle_from_the_leaving_atom": 173}]}, {"point": "saddle 3", "what": "Between the two ends of its descents, Si3–Si2 breaks and H20 moves from O9 to Si2.", "unstable_mode_per_cm": "1140i", "that_mode_mostly_changes": ["Si2–H20", "O9–H20"], "free_energy_at_25_C_kJ_per_mol": {"ωB97M-V": 128.4, "PBE0-D3(BJ)": 127.7, "r²SCAN-D4": 110.6, "LC-ωPBE-D3(BJ)": 132.6, "CCSD(T)": 146.1, "ωB97M-V in C-PCM": 138.5}, "energy_without_thermal_terms_by_ωB97M-V_kJ_per_mol": 88.6, "centre": "Si3", "centre's_charge": 1.91, "centre's_neighbours": [{"atoms": "Si3–Si2", "group": "SiH₂(C), which leaves", "length_ang": 2.89, "bond_order": 0.3, "charge": 0.32}, {"atoms": "Si3–F4", "group": "F", "length_ang": 1.641, "bond_order": 0.58, "charge": -0.61, "hydrogen_bonds_accepted": 0, "angle_from_the_leaving_atom": 176}, {"atoms": "Si3–F5", "group": "F", "length_ang": 1.656, "bond_order": 0.54, "charge": -0.62, "hydrogen_bonds_accepted": 0, "angle_from_the_leaving_atom": 85}, {"atoms": "Si3–F6", "group": "F", "length_ang": 1.663, "bond_order": 0.54, "charge": -0.62, "hydrogen_bonds_accepted": 0, "angle_from_the_leaving_atom": 86}, {"atoms": "Si3–O8", "group": "OH₂", "length_ang": 1.765, "bond_order": 0.51, "charge": -0.71, "hydrogen_bonds_accepted": 0, "angle_from_the_leaving_atom": 85}, {"atoms": "Si3–O9", "group": "OH₂", "length_ang": 1.833, "bond_order": 0.45, "charge": -0.75, "hydrogen_bonds_accepted": 0, "angle_from_the_leaving_atom": 79}], "other_changing_bonds": [{"atoms": "Si2–H20", "length_ang": 1.987, "bond_order": 0.35}, {"atoms": "O9–H20", "length_ang": 1.163, "bond_order": 0.44}], "other_imaginary_modes_counted_as_real_per_cm": ["53i"]}, {"point": "the products' complex", "molecules": "SiH₃O₂F₃ + SiCH₆ + 2 H₂O", "free_energy_at_25_C_kJ_per_mol": {"ωB97M-V": -95.1, "PBE0-D3(BJ)": -75.4, "r²SCAN-D4": -95.8, "LC-ωPBE-D3(BJ)": -89.2, "CCSD(T)": -86.5, "ωB97M-V in C-PCM": -83.7}, "energy_without_thermal_terms_by_ωB97M-V_kJ_per_mol": -138.0, "centre": "Si3", "centre's_charge": 2.03, "centre's_neighbours": [{"atoms": "Si3–Si2", "group": "SiH₃(C), which leaves", "length_ang": 4.337, "bond_order": 0, "charge": 0.8}, {"atoms": "Si3–F4", "group": "F", "length_ang": 1.634, "bond_order": 0.6, "charge": -0.6, "hydrogen_bonds_accepted": 0}, {"atoms": "Si3–F5", "group": "F", "length_ang": 1.676, "bond_order": 0.52, "charge": -0.65, "hydrogen_bonds_accepted": 0}, {"atoms": "Si3–F6", "group": "F", "length_ang": 1.688, "bond_order": 0.52, "charge": -0.65, "hydrogen_bonds_accepted": 0}, {"atoms": "Si3–O8", "group": "OH₂", "length_ang": 1.73, "bond_order": 0.55, "charge": -0.72, "hydrogen_bonds_accepted": 0}, {"atoms": "Si3–O9", "group": "OH", "length_ang": 1.654, "bond_order": 0.74, "charge": -0.92, "hydrogen_bonds_accepted": 0}], "imaginary_modes_counted_as_real_per_cm": ["110i"]}], "barrier": {"at_25_C_kJ_per_mol": {"ωB97M-V": 128.4, "PBE0-D3(BJ)": 127.7, "r²SCAN-D4": 110.6, "LC-ωPBE-D3(BJ)": 132.6, "CCSD(T)": 146.1, "ωB97M-V in C-PCM": 138.5}, "range_over_the_methods_kJ_per_mol": 35.5, "that_range_as_percent_of_ωB97M-V's_barrier": 28, "by_ωB97M-V_it_runs": "from the separate reactants to saddle 3", "its_parts_by_ωB97M-V_kJ_per_mol": {"energy_in_a_vacuum": 133.6, "the_continuum": -45.1, "zero_point_energy": -6.8, "thermal_enthalpy": -1.6, "minus_T_times_entropy": 48.1}, "the_same_rise_by_the_structures'_B3LYP-D4_kJ_per_mol": 150.7}, "rates": [{"celsius": 25, "barrier_by_ωB97M-V_kJ_per_mol": 128.4, "log10_of_the_rate_per_second_in_pure_water": {"ωB97M-V": -9.7, "PBE0-D3(BJ)": -9.6, "r²SCAN-D4": -6.6, "LC-ωPBE-D3(BJ)": -10.4, "CCSD(T)": -12.8, "ωB97M-V in C-PCM": -11.5}}, {"celsius": 80, "barrier_by_ωB97M-V_kJ_per_mol": 137.8, "log10_of_the_rate_per_second_in_pure_water": {"ωB97M-V": -7.5, "PBE0-D3(BJ)": -7.4, "r²SCAN-D4": -4.9, "LC-ωPBE-D3(BJ)": -8.1, "CCSD(T)": -10.1, "ωB97M-V in C-PCM": -9.0}}, {"celsius": 160, "barrier_by_ωB97M-V_kJ_per_mol": 151.5, "log10_of_the_rate_per_second_in_pure_water": {"ωB97M-V": -5.3, "PBE0-D3(BJ)": -5.2, "r²SCAN-D4": -3.2, "LC-ωPBE-D3(BJ)": -5.8, "CCSD(T)": -7.5, "ωB97M-V in C-PCM": -6.5}}], "another_path": {"mechanism": "associative: the centre takes a new group, and the bond breaks afterwards", "points": ["the reactants' complex", "saddle 1", "intermediate 1", {"point": "saddle 4", "what": "Between the two ends of its descents, H22 moves from O10 to O9.", "unstable_mode_per_cm": "303i", "that_mode_mostly_changes": ["O10–H22", "O9–H22"], "free_energy_at_25_C_kJ_per_mol": {"ωB97M-V": 22.7, "PBE0-D3(BJ)": 20.8, "r²SCAN-D4": 11.9, "LC-ωPBE-D3(BJ)": 18.4, "CCSD(T)": 34.7, "ωB97M-V in C-PCM": 32.8}, "energy_without_thermal_terms_by_ωB97M-V_kJ_per_mol": -19.2, "note": "By ωB97M-V, with the thermal terms, it lies under a neighbouring minimum, and so is no barrier from that side.", "centre": "Si3", "centre's_charge": 1.63, "centre's_neighbours": [{"atoms": "Si3–Si2", "group": "SiH₂(C), which leaves", "length_ang": 2.344, "bond_order": 0.89, "charge": 0.52}, {"atoms": "Si3–F4", "group": "F", "length_ang": 1.721, "bond_order": 0.49, "charge": -0.65, "hydrogen_bonds_accepted": 0, "angle_from_the_leaving_atom": 91}, {"atoms": "Si3–F5", "group": "F", "length_ang": 1.743, "bond_order": 0.45, "charge": -0.63, "hydrogen_bonds_accepted": 1, "angle_from_the_leaving_atom": 93}, {"atoms": "Si3–F6", "group": "F", "length_ang": 1.649, "bond_order": 0.59, "charge": -0.61, "hydrogen_bonds_accepted": 0, "angle_from_the_leaving_atom": 122}, {"atoms": "Si3–O10", "group": "OH", "length_ang": 1.704, "bond_order": 0.63, "charge": -0.8, "hydrogen_bonds_accepted": 1, "angle_from_the_leaving_atom": 124}], "other_changing_bonds": [{"atoms": "O9–H22", "length_ang": 1.158, "bond_order": 0.47}, {"atoms": "O10–H22", "length_ang": 1.261, "bond_order": 0.36}]}, {"point": "intermediate 3", "what": "an adduct", "molecules": "Si₂CH₆OF₃⁻ + H₃O⁺ + 2 H₂O", "free_energy_at_25_C_kJ_per_mol": {"ωB97M-V": 23.1, "PBE0-D3(BJ)": 20.5, "r²SCAN-D4": 15.4, "LC-ωPBE-D3(BJ)": 19.2, "CCSD(T)": 35.8, "ωB97M-V in C-PCM": 38.2}, "energy_without_thermal_terms_by_ωB97M-V_kJ_per_mol": -32.6, "centre": "Si3", "centre's_charge": 1.63, "centre's_neighbours": [{"atoms": "Si3–Si2", "group": "SiH₂(C), which leaves", "length_ang": 2.345, "bond_order": 0.88, "charge": 0.51}, {"atoms": "Si3–F4", "group": "F", "length_ang": 1.73, "bond_order": 0.48, "charge": -0.66, "hydrogen_bonds_accepted": 0, "angle_from_the_leaving_atom": 90}, {"atoms": "Si3–F5", "group": "F", "length_ang": 1.649, "bond_order": 0.59, "charge": -0.6, "hydrogen_bonds_accepted": 0, "angle_from_the_leaving_atom": 123}, {"atoms": "Si3–F6", "group": "F", "length_ang": 1.747, "bond_order": 0.45, "charge": -0.63, "hydrogen_bonds_accepted": 1, "angle_from_the_leaving_atom": 93}, {"atoms": "Si3–O10", "group": "OH", "length_ang": 1.7, "bond_order": 0.65, "charge": -0.86, "hydrogen_bonds_accepted": 1, "angle_from_the_leaving_atom": 122}]}, {"point": "saddle 5", "what": "Between the two ends of its descents, Si3–Si2 breaks and H22 moves from O10 to Si2.", "unstable_mode_per_cm": "1379i", "that_mode_mostly_changes": ["O10–H22", "Si2–H22"], "free_energy_at_25_C_kJ_per_mol": {"ωB97M-V": 135.1, "PBE0-D3(BJ)": 128.0, "r²SCAN-D4": 108.3, "LC-ωPBE-D3(BJ)": 133.4, "CCSD(T)": 151.7, "ωB97M-V in C-PCM": 142.4}, "energy_without_thermal_terms_by_ωB97M-V_kJ_per_mol": 94.8, "centre": "Si3", "centre's_charge": 1.79, "centre's_neighbours": [{"atoms": "Si3–Si2", "group": "SiH₂(C), which leaves", "length_ang": 2.552, "bond_order": 0.46, "charge": 0.63}, {"atoms": "Si3–F4", "group": "F", "length_ang": 1.689, "bond_order": 0.51, "charge": -0.63, "hydrogen_bonds_accepted": 0, "angle_from_the_leaving_atom": 83}, {"atoms": "Si3–F5", "group": "F", "length_ang": 1.681, "bond_order": 0.51, "charge": -0.63, "hydrogen_bonds_accepted": 0, "angle_from_the_leaving_atom": 83}, {"atoms": "Si3–F6", "group": "F", "length_ang": 1.64, "bond_order": 0.59, "charge": -0.6, "hydrogen_bonds_accepted": 0, "angle_from_the_leaving_atom": 110}, {"atoms": "Si3–O7", "group": "OH", "length_ang": 1.641, "bond_order": 0.76, "charge": -0.93, "hydrogen_bonds_accepted": 0, "angle_from_the_leaving_atom": 137}], "other_changing_bonds": [{"atoms": "Si2–H22", "length_ang": 1.824, "bond_order": 0.4}, {"atoms": "O10–H22", "length_ang": 1.302, "bond_order": 0.32}]}, "the products' complex"], "barrier_at_25_C_kJ_per_mol": {"ωB97M-V": 135.1, "PBE0-D3(BJ)": 128.0, "r²SCAN-D4": 108.3, "LC-ωPBE-D3(BJ)": 133.4, "CCSD(T)": 151.7, "ωB97M-V in C-PCM": 142.4}}, "a_third_path": {"mechanism": "associative: the centre takes a new group, and the bond breaks afterwards", "points": ["the reactants' complex", "saddle 1", "intermediate 1", {"point": "saddle 6", "what": "Between the two ends of its descents, Si3–Si2 breaks and H22 moves from O7 to Si2.", "unstable_mode_per_cm": "1360i", "that_mode_mostly_changes": ["Si2–H22"], "free_energy_at_25_C_kJ_per_mol": {"ωB97M-V": 139.0, "PBE0-D3(BJ)": 132.3, "r²SCAN-D4": 112.9, "LC-ωPBE-D3(BJ)": 137.7, "CCSD(T)": 155.5, "ωB97M-V in C-PCM": 149.8}, "energy_without_thermal_terms_by_ωB97M-V_kJ_per_mol": 96.6, "centre": "Si3", "centre's_charge": 1.79, "centre's_neighbours": [{"atoms": "Si3–Si2", "group": "SiH₂(C), which leaves", "length_ang": 2.548, "bond_order": 0.47, "charge": 0.61}, {"atoms": "Si3–F4", "group": "F", "length_ang": 1.689, "bond_order": 0.51, "charge": -0.63, "hydrogen_bonds_accepted": 0, "angle_from_the_leaving_atom": 83}, {"atoms": "Si3–F5", "group": "F", "length_ang": 1.682, "bond_order": 0.51, "charge": -0.63, "hydrogen_bonds_accepted": 0, "angle_from_the_leaving_atom": 82}, {"atoms": "Si3–F6", "group": "F", "length_ang": 1.641, "bond_order": 0.59, "charge": -0.6, "hydrogen_bonds_accepted": 0, "angle_from_the_leaving_atom": 112}, {"atoms": "Si3–O7", "group": "OH", "length_ang": 1.639, "bond_order": 0.76, "charge": -0.94, "hydrogen_bonds_accepted": 0, "angle_from_the_leaving_atom": 135}], "other_changing_bonds": [{"atoms": "Si2–H22", "length_ang": 1.84, "bond_order": 0.39}]}, "the products' complex"], "barrier_at_25_C_kJ_per_mol": {"ωB97M-V": 139.0, "PBE0-D3(BJ)": 132.3, "r²SCAN-D4": 112.9, "LC-ωPBE-D3(BJ)": 137.7, "CCSD(T)": 155.5, "ωB97M-V in C-PCM": 149.8}}, "net_reaction": {"about": "That bond's reaction with the neutral reagent, between separate molecules in the continuum with no explicit water, each at 1 mol/L but for water, which is pure. Against eight measured equilibria, ωB97M-V's net reactions are 28 kJ/mol (109%) too favourable for the four in which HF replaces a borate's OH, and 6 (47%) off on average for the rest.", "smiles": "C[SiH2][Si](F)(F)F + O >> C[SiH3] + O[Si](F)(F)F", "free_energy_at_25_C_kJ_per_mol": {"ωB97M-V": -118.2, "PBE0-D3(BJ)": -100.9, "r²SCAN-D4": -117.2, "LC-ωPBE-D3(BJ)": -104.7, "CCSD(T)": -118.6, "ωB97M-V in C-PCM": -123.6}, "energy_without_thermal_terms_by_ωB97M-V_kJ_per_mol": -101.2}, "starts_in_the_search": 7963, "doubts": ["Some of these results are doubtful; see the notes after them."], "series": ["SiF₃ bound to a substituted Si, in which what changes is the group that leaves", "SiF₃–SiH₂CH₃ with each etchant"], "structures_ang": {"the separate cluster": ["C 1.265 -0.361 1.162", "Si 0.068 0.834 0.375", "Si -1.161 -0.265 -1.282", "F -2.265 0.652 -2.006", "F -0.260 -0.838 -2.483", "F -1.983 -1.541 -0.752", "H 1.856 0.158 1.933", "H 0.724 -1.195 1.637", "H 1.955 -0.772 0.408", "H -0.937 1.368 1.327", "H 0.738 1.961 -0.320"], "the reactants' complex": ["C -1.373 -1.376 -2.142", "Si -0.629 -2.545 -0.891", "Si -0.637 -1.587 1.235", "F -1.129 -0.061 1.371", "F -1.747 -2.349 2.143", "F 0.675 -1.749 2.152", "O 1.975 1.451 2.019", "O 0.193 3.337 1.106", "O 0.013 1.988 -1.276", "O 1.189 -0.145 -0.088", "H -2.390 -1.082 -1.837", "H -1.436 -1.872 -3.123", "H -0.761 -0.468 -2.244", "H -1.434 -3.790 -0.778", "H 0.771 -2.923 -1.202", "H 1.761 0.797 1.311", "H 1.712 1.022 2.847", "H 0.857 2.731 1.520", "H 0.629 4.202 1.063", "H 0.011 2.555 -0.464", "H -0.920 1.803 -1.460", "H 1.892 -0.522 -0.638", "H 0.778 0.582 -0.627"], "saddle 1": ["C -1.118 -2.660 -1.284", "Si -1.088 -0.902 -0.644", "Si 0.787 0.207 -1.487", "F 1.805 -0.554 -2.493", "F 0.112 1.199 -2.624", "F 1.583 1.369 -0.688", "O 1.817 -1.130 -0.009", "O -1.465 2.766 -0.049", "O 1.651 -0.041 2.402", "O -0.311 1.836 2.285", "H -1.149 -2.672 -2.385", "H -2.009 -3.187 -0.908", "H -0.222 -3.208 -0.954", "H -2.300 -0.158 -1.084", "H -1.032 -0.857 0.838", "H 2.755 -1.266 -0.215", "H 1.789 -0.756 0.923", "H -0.932 3.008 -0.822", "H -2.202 2.249 -0.409", "H 0.933 0.642 2.353", "H 1.356 -0.672 3.076", "H -0.079 2.649 2.758", "H -0.680 2.139 1.421"], "intermediate 1": ["C -0.022 0.335 3.067", "Si 1.408 0.080 1.883", "Si 1.061 0.939 -0.269", "F -0.495 1.583 0.114", "F 1.543 2.442 -0.725", "F 2.537 0.286 -0.827", "O 1.402 -1.603 -3.146", "O -2.203 -0.216 -1.898", "O -2.927 0.435 0.632", "O 0.278 0.047 -1.540", "H 0.204 -0.092 4.058", "H -0.932 -0.150 2.680", "H -0.236 1.408 3.192", "H 2.650 0.700 2.430", "H 1.701 -1.377 1.744", "H 1.823 -2.350 -2.688", "H 2.116 -1.197 -3.665", "H -2.613 -0.097 -1.002", "H -2.399 -1.129 -2.163", "H -2.874 -0.279 1.287", "H -2.052 0.873 0.669", "H -0.756 -0.040 -1.679", "H 0.784 -0.598 -2.154"], "saddle 2": ["C 1.015 -0.654 -3.678", "Si 0.591 -1.087 -1.900", "Si -0.413 0.753 -0.852", "F -1.148 1.447 0.441", "F 0.005 2.088 -1.717", "F -1.894 0.481 -1.605", "O -1.503 -0.076 3.267", "O 1.212 1.011 0.299", "O -0.858 -1.259 0.814", "O 0.917 1.179 2.877", "H 1.462 -1.515 -4.201", "H 1.732 0.182 -3.714", "H 0.109 -0.350 -4.227", "H 1.830 -1.498 -1.176", "H -0.341 -2.246 -1.875", "H -2.282 0.502 3.262", "H -1.611 -0.641 4.049", "H 1.941 0.382 0.168", "H 1.083 1.102 1.304", "H -1.158 -0.878 1.669", "H -1.601 -1.799 0.506", "H 0.869 2.097 3.188", "H 0.043 0.780 3.102"], "intermediate 2": ["C 2.718 -2.159 -0.864", "Si 1.443 -2.009 0.519", "Si -0.588 -1.028 -0.169", "F -0.326 -1.234 -1.834", "F -1.592 -2.371 -0.043", "F -1.005 -0.412 1.350", "O -2.709 2.148 0.531", "O -0.110 2.686 1.308", "O 0.418 0.701 -0.419", "O -2.119 -0.024 -0.754", "H 2.928 -1.168 -1.300", "H 3.669 -2.583 -0.503", "H 2.337 -2.807 -1.669", "H 1.238 -3.376 1.101", "H 2.062 -1.218 1.631", "H -2.362 0.837 -0.269", "H -3.071 2.849 -0.033", "H 0.091 2.475 2.234", "H 0.324 3.538 1.137", "H 0.243 1.442 0.227", "H 0.397 1.083 -1.312", "H -1.836 2.482 0.841", "H -2.149 0.149 -1.709"], "saddle 3": ["C 0.006 2.311 0.933", "Si -1.368 1.333 0.072", "Si -0.690 -1.456 0.411", "F -0.396 -3.052 0.660", "F -1.532 -1.680 -0.998", "F 0.108 -0.966 1.785", "O 2.984 -0.243 0.406", "O 0.744 -1.053 -0.536", "O -2.295 -1.370 1.291", "O 0.690 -0.432 -3.018", "H -0.151 2.308 2.024", "H 0.047 3.359 0.595", "H 0.987 1.850 0.736", "H -2.636 2.130 0.256", "H -1.133 1.432 -1.411", "H 2.888 0.539 0.975", "H 3.407 -0.911 0.970", "H 0.705 -0.845 -1.538", "H 1.617 -0.724 -0.117", "H -2.157 -0.269 0.945", "H -2.227 -1.394 2.264", "H 0.032 0.278 -3.111", "H 0.371 -1.146 -3.594"], "the products' complex": ["C -0.387 1.974 1.467", "Si -0.956 2.152 -0.305", "Si -0.433 -2.062 0.581", "F -0.055 -3.649 0.674", "F -1.448 -2.354 -0.719", "F 0.709 -1.706 1.772", "O 2.605 0.239 0.099", "O 0.517 -1.086 -0.487", "O -1.693 -1.462 1.469", "O 0.095 -0.685 -2.959", "H -1.250 1.961 2.152", "H 0.263 2.819 1.746", "H 0.180 1.042 1.609", "H -1.688 3.434 -0.494", "H 0.198 2.149 -1.243", "H 2.380 0.936 0.737", "H 3.293 -0.289 0.536", "H 0.304 -0.954 -1.486", "H 1.371 -0.583 -0.205", "H -1.870 1.049 -0.700", "H -1.448 -1.137 2.347", "H -0.772 -0.277 -3.121", "H 0.082 -1.512 -3.469"], "saddle 4": ["C -0.271 0.747 -3.045", "Si -1.448 -0.182 -1.918", "Si -0.433 -1.303 -0.127", "F -1.973 -1.796 0.461", "F 1.167 -0.849 -0.645", "F 0.029 -2.883 -0.225", "O 2.562 1.445 -0.378", "O -1.821 -0.488 3.396", "O 1.674 0.951 2.001", "O -0.094 -0.576 1.377", "H 0.286 1.508 -2.475", "H 0.461 0.055 -3.493", "H -0.814 1.253 -3.860", "H -2.229 -1.177 -2.712", "H -2.457 0.765 -1.355", "H 2.133 0.621 -0.698", "H 3.511 1.322 -0.537", "H -2.553 -1.122 3.321", "H -2.255 0.380 3.441", "H 2.136 1.221 1.134", "H 2.336 0.496 2.550", "H 0.850 0.195 1.700", "H -0.799 -0.582 2.086"], "intermediate 3": ["C 2.380 0.079 0.761", "Si 1.572 -1.202 -0.346", "Si 0.159 -0.359 -2.017", "F -0.180 -1.968 -2.554", "F 0.684 0.025 -3.532", "F 0.454 1.298 -1.547", "O -1.585 -1.039 2.226", "O -2.190 0.840 0.562", "O -0.385 2.647 0.631", "O -1.496 -0.081 -1.748", "H 2.990 0.778 0.167", "H 3.030 -0.398 1.511", "H 1.611 0.664 1.291", "H 2.617 -2.063 -0.976", "H 0.749 -2.125 0.498", "H -0.898 -1.608 1.838", "H -2.329 -1.634 2.411", "H -1.969 0.095 1.227", "H -1.506 1.598 0.705", "H 0.233 2.567 1.375", "H 0.084 2.256 -0.140", "H -1.974 0.473 -0.368", "H -2.052 -0.844 -1.975"], "saddle 5": ["C -0.749 -1.554 -2.265", "Si -0.868 -2.110 -0.490", "Si -0.989 -0.435 1.433", "F -1.454 0.618 0.197", "F -0.579 -1.777 2.359", "F -2.506 -0.424 2.055", "O 0.043 0.580 2.205", "O 1.776 1.682 -0.927", "O 0.465 3.061 1.067", "O 1.690 -0.756 -0.098", "H -1.294 -0.608 -2.409", "H 0.302 -1.402 -2.556", "H -1.187 -2.315 -2.931", "H -0.140 -3.374 -0.223", "H -2.287 -2.303 -0.076", "H -0.332 3.555 0.814", "H 0.143 1.482 1.824", "H 1.737 0.215 -0.423", "H 1.295 2.241 -0.271", "H 1.280 1.771 -1.756", "H 1.006 3.691 1.569", "H 0.447 -1.034 0.173", "H 2.200 -0.806 0.731"], "saddle 6": ["C -0.935 -1.087 -2.243", "Si -1.238 -1.785 -0.538", "Si -1.134 -0.328 1.550", "F -1.346 0.922 0.435", "F -1.065 -1.824 2.317", "F -2.630 -0.057 2.170", "O 0.073 0.346 2.430", "O 1.717 1.493 -1.023", "O 1.243 2.616 1.506", "O 1.506 -0.901 0.034", "H -1.273 -0.041 -2.293", "H 0.137 -1.123 -2.493", "H -1.486 -1.671 -2.998", "H -0.770 -3.185 -0.393", "H -2.688 -1.749 -0.191", "H 1.417 2.354 0.576", "H 0.433 1.214 2.113", "H 1.647 0.011 -0.379", "H 1.006 1.619 -1.674", "H 2.540 1.698 -1.497", "H 0.657 3.386 1.446", "H 0.243 -1.021 0.242", "H 1.945 -0.887 0.904"]}, "notes_on_the_results": {"doubts": ["For the products' complex: a further imaginary mode of 110i cm⁻¹ remained, though it was pushed along that mode and relaxed again."]}, "run_times": ["search by a learned potential (OrbMol-v2) plus a model of solvation, 4 runs (11 to 23 atoms): 44 to 996 s each on 16 vCPUs (AMD EPYC, Intel Xeon).", "convergence of saddles, with the descents to their ends, by B3LYP-D4 in C-PCM water, in PySCF, 8 runs (23 atoms): 271 to 1,048 s each on 8 vCPUs (AMD EPYC, Intel Xeon).", "relaxation of the lowest candidates by B3LYP-D4 in C-PCM water, in PySCF, 8 runs (23 atoms): 48 to 443 s each on 8 vCPUs (AMD EPYC, Intel Xeon).", "vibrations by B3LYP-D4 in C-PCM water, in PySCF, 12 runs (23 atoms): 457 to 754 s each on 16 vCPUs (AMD EPYC, Intel Xeon).", "def2-TZVPD single points in PySCF, in four functionals in SMD water, and in ωB97M-V also in C-PCM and a vacuum, 19 runs (3 to 23 atoms): 18 to 961 s each on 4 vCPUs (AMD EPYC, Intel Xeon).", "relaxation of the lowest candidates by B3LYP-D4 in C-PCM water, in PySCF, 5 runs (3 to 12 atoms): 16 to 133 s each on 4 vCPUs (AMD EPYC, Intel Xeon).", "vibrations by B3LYP-D4 in C-PCM water, in PySCF, 5 runs (3 to 12 atoms): 7 to 235 s each on 4 vCPUs (AMD EPYC, Intel Xeon).", "search by a learned potential (OrbMol-v2) plus a model of solvation, 3 runs (3 to 8 atoms): 10 to 93 s each on 4 vCPUs (AMD EPYC, Intel Xeon)."]}